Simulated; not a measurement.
{"formula": "RbCeZn2Br8", "space_group": "R-3", "property": "relaxed structure and formation energy", "method": {"name": "r²SCAN+U (U = 1 eV on Ce)", "program": "dft", "known_error": "On oxides and halides of Ce and uranium in our tests, it missed measured formation enthalpies by 0.04 eV per atom on average."}, "notes": ["A learned potential took the relaxation's first steps, and DFT finished it. No distortion of lower symmetry was looked for, except any that an order of spins or orbitals brings, so the crystal may be unstable against one.", "The hull is built from a list of measured and predicted phases of these elements, in the same method. Most of those were relaxed by a learned potential and then loosely by DFT, which in a few left the potential's cell as it was.", "The energies of the metals with a U, and of O₂, F₂ and Cl₂, each have a shift that is fitted to measured formation enthalpies.", "A label such as Br1 counts that element's sites, in the structure's order.", "Our list of phases has no other structure of this formula, so none was compared.", "The electrons with a U may settle in several states, and this is the lowest that a search found in this cell. The moment on Ce is the spin alone, without the orbital moment, which opposes the spin and is usually larger.", "In our tests on UO₂, CeO₂ and CeF₃, the gap in r²SCAN+U was about 1 to 3 eV too narrow (against the measured gaps in Chen and Kaltsoyannis, J. Phys. Chem. C 126, 11426, 2022; Lukens et al., Chemical Science, 2023; and Itoh et al., Journal of Luminescence, 2009).", "r²SCAN+U can choose the wrong magnetic order, or give one to a crystal that really has none."], "caution": "Some of these results are doubtful; see the notes after them.", "structure": {"cell": {"a": 6.86, "c": 29.91}, "sites": [["Rb", "3a", 0, 0, 0], ["Ce", "3b", 0, 0, 0.5], ["Zn", "6c", 0, 0, 0.2537], ["Br", "6c", 0, 0, 0.3314], ["Br", "18f", 0.0094, 0.3256, 0.8908]], "relaxed_in": "r²SCAN+U (U = 1 eV on Ce)", "before_relaxation": {"source": "a calculated one from the Alexandria database", "space_group": "R-3", "cell": {"a": 6.939, "c": 31.129}, "sites": [["Rb", "3a", 0, 0, 0], ["Ce", "3b", 0, 0, 0.5], ["Zn", "6c", 0, 0, 0.2509], ["Br", "6c", 0, 0, 0.3263], ["Br", "18f", 0.0052, 0.3278, 0.8891]]}}, "values": {"formation_energy_eV_per_atom": -1.576, "energy_above_hull_meV_per_atom": 46, "band_gap_eV": 2.13, "gap_is_direct": true, "least_direct_gap_eV": 2.13, "density_g_per_cm3": 4.07, "volume_Å3_per_atom": 33.86, "magnetic_order": "ferromagnetic", "kind_of_order_is_decided_in_this_method": false, "net_moment_μB_per_formula_unit": 1.0, "dimensions_of_bonding": 3, "is_polar": false, "nearest_neighbours_Å": {"Zn–Br": 2.32, "Ce–Br": 2.93, "Rb–Br": 3.94}, "neighbours": {"Rb": "12 Br (6 at 3.94 and 6 at 3.96 Å) [RbBr₁₂ cuboctahedron]", "Ce": "6 Br at 2.93 Å [CeBr₆ octahedron]", "Zn": "4 Br (1 at 2.32 and 3 at 2.45 Å) [ZnBr₄ tetrahedron]", "Br1": "1 Zn at 2.32 Å and 3 Rb at 3.96 Å", "Br2": "1 Zn at 2.45 Å, 1 Ce at 2.93 Å and 1 Rb at 3.94 Å"}, "lowest_mixture_of_other_formulas": [{"formula": "ZnBr2", "space_group": "I4_1/acd", "share_of_atoms": 0.5, "formation_energy_eV_per_atom": -1.044, "structure_is_from": "the Materials Project"}, {"formula": "Rb2CeBr5", "space_group": "Pnma", "share_of_atoms": 0.333, "formation_energy_eV_per_atom": -2.176, "structure_is_from": "the Materials Project"}, {"formula": "CeBr3", "space_group": "P6_3/m", "share_of_atoms": 0.167, "formation_energy_eV_per_atom": -2.246, "structure_is_from": "the Materials Project"}], "energy_above_that_mixture_meV_per_atom": 46}, "notes_on_the_results": {"notes": ["The lowest orders that were compared lie within 1 meV per magnetic atom of each other, so in this method the crystal would order only below about 10 K, if at all, unless other pairs of spins couple more strongly.", "Through its 6 Br, Ce shares corners with 6 Zn. Through its 4 Br, Zn shares corners with 3 Ce. That count leaves out Rb.", "The formation energy is relative to bcc Rb, Ce's fitted energy, hcp Zn and solid Br₂.", "The magnetic order is undecided, since the lowest states are too close to rank with confidence.", "Occupations of the f shells' natural orbitals, out of 1 for each spin, with U = 1 eV on Ce: Ce, majority 1.00, 0.03 × 3, 0.01 × 3 and minority 0.02 × 3, 0.01 × 3, 0.00.", "The band gap is direct, at the zone-boundary point k = (0.5, 0, 0.5). Both edges of the gap belong to the majority spin. The valence bands are as high at the zone-boundary point k = (0, 0, 1.5), to within 0.01 eV. Here k is in the reciprocal axes of the conventional cell."]}, "run_times": {"relaxation_and_ground_state": ["The learned potential PET-MAD, first guess at the structure, which DFT may not use (12 atoms): 24 s on 4 vCPUs (Intel Xeon).", "r²SCAN+U single point, 9 runs (12 atoms): from 23 s (16 k-points, spin-polarised, light settings) to 7.7 min (25 k-points, spin-polarised) on 4 vCPUs (Intel Xeon), summing to 18 min.", "r²SCAN+U single point, 3 runs (24 atoms, 16 k-points, spin-polarised, light settings): 17 to 30 s each on 16 vCPUs (Intel Xeon), summing to 69 s.", "r²SCAN+U search for the lowest filling of the orbitals, 2 runs (12 atoms, 16 k-points, spin-polarised, light settings): 24 s to 4.1 min each on 4 vCPUs (Intel Xeon).", "r²SCAN+U relaxation, 4 runs (spin-polarised): from 46 s (12 atoms, 108 k-points, 2 steps) to 93 s (24 atoms, 64 k-points, 2 steps) on 16 vCPUs (Intel Xeon), summing to 4.5 min.", "r²SCAN+U single point with band energies, 2 runs (12 atoms, 128 k-points, spin-polarised): 47 s (bands at 38 k-points) and 49 s (bands at 51 k-points) on 16 vCPUs (Intel Xeon).", "Together these used 3.5 vCPU-hours."]}}